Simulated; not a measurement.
{"formula": "Co5Pt", "space_group": "Cmmm", "property": "magnetic ground state among collinear orders", "method": {"name": "r²SCAN", "program": "dft", "known_error": "On metals of V to Ni other than oxides and halides in our tests, it told rightly whether a magnet has a net moment or is an antiferromagnet in 82 of 96, made strong magnets' net moments 14% too large on average, and gave moments to 13 of 22 that have no magnetic order. Its competing phases and elements may have used one too. Put on one zero, their energies agreed within 0.13 meV per atom in nine of ten, but about one magnetic run in fifty ended in another state."}, "notes": ["The moments are spins alone, and a site's is that within a sphere whose radius is about 0.4 of its atom's shortest bond.", "A label such as Co1 counts that element's sites, in the structure's order.", "The values with spin–orbit coupling rest on a further run, with no atom moved and the spins started along c. All the others leave it out.", "Moments that are too large can reverse the polarisation's sign, as they do in iron.", "r²SCAN puts the magnetic metals Cr, Fe and Co too low in energy beside many of their compounds, so one that has been made can seem unstable, most of all where that element is among its competing phases.", "In our tests r²SCAN made most magnetic metals' net moments too large, a few by over half. A weak moment can be several times too large, and even a large one may not be real."], "caution": "Some of these results are doubtful; see the notes after them.", "structure": {"cell": {"a": 3.607, "b": 10.829, "c": 3.608}, "sites": [["Co", "2a", 0, 0, 0], ["Co", "4i", 0, 0.3275, 0], ["Co", "4j", 0, 0.172, 0.5], ["Pt", "2c", 0.5, 0, 0.5]], "relaxed_in": "r²SCAN", "starting_structure": "a calculated one from the Alexandria database"}, "values": {"magnetic_order": "ferromagnetic", "kind_of_order_is_decided_in_this_method": true, "net_moment_μB_per_formula_unit": 9.92, "magnetisation_T": 1.64, "site_moments_μB": {"Co1": 2.07, "Co2": 2.04, "Co3": 1.99, "Pt": 0.37}, "spin_polarisation_at_fermi_level_percent": -63, "with_spin_orbit": {"sizes_of_spin_moments_μB": {"Co": 2.02, "Pt": 0.37}, "net_spin_moment_μB_per_formula_unit": 9.9}, "without_it_on_the_same_k_points": {"sizes_of_spin_moments_μB": {"Co": 2.02, "Pt": 0.37}, "net_spin_moment_μB_per_formula_unit": 9.9}, "list_of_orders": [{"order": "parallel spins", "energy_meV_per_magnetic_atom": 0}, {"order": "spins opposed in none of the Co2–Co3 pairs at 2.47 Å, none of the Co2–Co2 pairs at 2.47 Å, none of the Co3–Co3 pairs at 2.48 Å and all of the Co1–Co3 pairs at 2.59 Å", "energy_meV_per_magnetic_atom": 168}, {"order": "spins opposed in all of the Co2–Co3 pairs at 2.47 Å, all of the Co2–Co2 pairs at 2.47 Å, all of the Co3–Co3 pairs at 2.48 Å and none of the Co1–Co3 pairs at 2.59 Å", "energy_meV_per_magnetic_atom": 213}]}, "ground_state": {"method": "r²SCAN", "program": "dft", "energy_above_hull_meV_per_atom": 37}, "notes_on_the_results": {"notes": ["By their coarse meshes of k-points, the list's energies can be several meV off.", "The polarisation is averaged over about 0.1 eV, and is negative since it favours the minority spin.", "This is the lowest state found from 27 collinear starts. The list's distances and energies, per Co, are from rougher runs with fewer k-points, on the structure relaxed from parallel spins. The list leaves out further states, from +218 up."]}}